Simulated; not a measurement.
{"formula": "Cs3Pm2TmTe6", "space_group": "C2/m", "property": "effective masses", "method": {"name": "r²SCAN+rVV10 without spin–orbit coupling or phonons, as the bare bands' conductivity masses, averaged over each edge's carriers at 300 K", "program": "Our DFT code and BoltzTraP2 26.3.1", "known_error": "We have no test with 4f electrons in the core, and in our tests against HSE06 with spin–orbit coupling, r²SCAN's mean masses were 8% off for the electrons of 12 semiconductors and 13% off for the holes of nine, which were mostly too light."}, "notes": ["A carrier's mass is the harmonic mean over directions.", "The distance to the next band is the least at one k-point, among the states within 0.1 eV of the edge.", "Spin–orbit coupling on its heavy atoms can change the masses markedly.", "Real 4f levels, which are left out, can lie within the gap, and then take the place of a band edge.", "Coordinates of k are in the reciprocal axes of the conventional cell.", "The remaining notes are on the crystal's structure and ground state.", "Pm and Tm are calculated as trivalent, with their 4f electrons held in the core, so those moments and levels are left out. Their PAW files are pslibrary's, regenerated with an added f projector that was set by agreement with VASP.", "Tm's empty 4f level may really lie below the conduction band, and narrow the gap.", "The gap in r²SCAN+rVV10 is typically 20 to 30% too narrow, by our tests.", "With spin–orbit coupling a gap in r²SCAN+rVV10 is usually too narrow, so it needn't be nearer the real one than the gap without.", "The ground state's values with spin–orbit coupling are our DFT code's without it, plus the changes that VASP finds in r²SCAN, since our DFT code can't add it with our PAW files that hold 4f electrons in the core."], "caution": "The crystal's structure or ground state is in some doubt; see the notes after the results.", "values": {"electron_mass_mₑ": 0.47, "electron_masses_by_direction_mₑ": {"along b": 0.41, "along a": 0.42, "normal to the ab plane": 0.62}, "electron_density_of_states_mass_mₑ": 1.2, "effective_density_of_conduction_states_at_300_K_per_cm3": 3.4e+19, "conduction_bottom_at": "zone-boundary point k = (0, 1, 0)", "distance_to_the_next_conduction_band_eV": 0.27, "hole_mass_mₑ": 0.54, "hole_masses_by_direction_mₑ": {"along a": 0.39, "along b": 0.39, "normal to the ab plane": 2.6}, "hole_density_of_states_mass_mₑ": 1.1, "effective_density_of_valence_states_at_300_K_per_cm3": 2.8e+19, "valence_top_at": "Γ", "distance_to_the_next_valence_band_eV": 0.0}, "structure": {"cell": {"a": 7.873, "b": 13.636, "c": 9.245, "beta": 106.5}, "sites": [["Cs", "2a", 0, 0, 0], ["Cs", "4g", 0, 0.3297, 0], ["Pm", "4h", 0, 0.1663, 0.5], ["Tm", "2d", 0, 0.5, 0.5], ["Te", "4i", 0.2408, 0, 0.6946], ["Te", "8j", 0.2263, 0.3379, 0.6929]], "relaxed_in": "r²SCAN+rVV10", "starting_structure": "a calculated one from the Alexandria database"}, "ground_state": {"method": "r²SCAN+rVV10", "program": "our DFT code", "energy_above_hull_meV_per_atom": 3, "magnetic_order_without_4f_moments": "none"}, "notes_on_the_results": {"notes": ["Two bands meet at the valence top, to within 5 meV.", "The remaining notes are on the crystal's structure and ground state.", "The ground state's band edges weren't searched for again with spin–orbit coupling, so its gap with that may be too wide."]}, "run_times": {"this_property": ["Our DFT code, r²SCAN+rVV10 single point with band energies, 6 runs (12 atoms, 3×3×3 k-mesh): from 15 s (bands at 38 k-points) to 51 s (bands at 320 k-points) on 16 vCPUs (Intel Xeon), summing to 3.7 min.", "BoltzTraP2, band interpolation and Boltzmann transport (12 atoms, 6 bands, 774 irreducible k-points): 17 s on 4 vCPUs (Intel Xeon).", "Together these used 60 vCPU-minutes."]}}